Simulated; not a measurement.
{"formula": "Li2ZnSnSe4", "space_group": "Pc", "property": "relaxed structure and ground state", "method": {"name": "BLYP", "program": "dft", "in_general": "The crystal is relaxed with density functional theory in a plane-wave PAW code, using BLYP, a GGA functional, with spin. DFT starts from a learned potential's guess (PET-MAD or PET-OMat) where that lies near the starting structure, and from the starting structure too where the guess goes far. A few collinear magnetic orders are tried wherever a moment survives, and the relaxation keeps the starting symmetry unless such an order lowers it. All this is at 0 K, for perfectly ordered crystals, without zero-point energy, spin–orbit coupling, a Hubbard U or long-range dispersion forces."}, "structure": {"cell": {"a": 6.928, "b": 7.275, "c": 11.011, "beta": 128.93}, "sites": [["Li", "2a", 0, 0.1584, 0], ["Li", "2a", 0.252, 0.3362, 0.7532], ["Zn", "2a", 0.7475, 0.3256, 0.2497], ["Sn", "2a", 0.4991, 0.1724, 0.5017], ["Se", "2a", 0.1173, 0.1809, 0.4979], ["Se", "2a", 0.3808, 0.3289, 0.25], ["Se", "2a", 0.626, 0.1671, 0.006], ["Se", "2a", 0.8699, 0.3444, 0.7506]], "relaxed_in": "BLYP", "starting_structure": "a measured one from the Crystallography Open Database", "before_relaxation": {"space_group": "Pc", "cell": {"a": 6.685, "b": 7.03, "c": 10.671, "beta": 128.74}, "sites": [["Li", "2a", 0, 0.159, 0], ["Li", "2a", 0.262, 0.3307, 0.766], ["Zn", "2a", 0.7396, 0.3249, 0.248], ["Sn", "2a", 0.4905, 0.1733, 0.4991], ["Se", "2a", 0.1115, 0.1819, 0.4969], ["Se", "2a", 0.3713, 0.329, 0.2493], ["Se", "2a", 0.6181, 0.165, 0.0036], ["Se", "2a", 0.8616, 0.343, 0.7473]]}}, "values": {"volume_Å3_per_atom": 26.98, "density_g_per_cm3": 3.95, "formation_energy_eV_per_atom": -0.887, "band_gap_eV": 1.34, "least_direct_gap_eV": 1.34, "magnetic_order": "none"}, "measured": ["Measured at an unlisted temperature: a = 6.685 Å, b = 7.030 Å, c = 10.671 Å and β = 128.74° (Zhang et al., Dalton Transactions, 2015; COD 7035178). The relaxed volume is 10.4% larger. In the measured cell, the relaxed fractional coordinates put every atom within 0.12 Å of its measured place."], "notes_on_the_results": {"notes": ["Relaxed Li₂ZnSnSe₄: space group Pc, 16 atoms in the primitive cell, 26.98 Å³ per atom, 3.95 g/cm³", "Neighbours: Li1 and Li2 have 4 Se at 2.60 to 2.66 Å [LiSe₄ tetrahedron, angles 107 to 113°]. Zn has 4 Se (1 at 2.52, 1 at 2.53 and 2 at 2.54 Å) [ZnSe₄ tetrahedron, angles 106 to 113°]. Sn has 4 Se (3 at 2.61 and 1 at 2.62 Å) [SnSe₄ tetrahedron]. Se1, Se2, Se3 and Se4 have 1 Zn at 2.52 to 2.54 Å, 2 Li at 2.60 to 2.66 Å and 1 Sn at 2.61 to 2.62 Å.", "Formation energy: −0.887 eV per atom, from bcc Li (space group Im-3m), hcp Zn (space group P6_3/mmc), grey Sn (space group Fd-3m) and trigonal Se (space group P3_121).", "Magnetism: no moments survive from a start with parallel spins.", "Band gap (BLYP): 1.34 eV, direct, at Γ."]}, "run_times": {"this_calculation": ["BLYP single point, 2 runs (16 atoms): 23 s (96 k-points) and 29 s (36 k-points, spin-polarised) on 4 vCPUs (AMD EPYC).", "BLYP relaxation (16 atoms, 36 k-points, 6 steps): 7 s on 16 vCPUs (AMD EPYC).", "BLYP single point with band energies (16 atoms, 24 k-points, bands at 69 k-points): 16 s on 16 vCPUs (AMD EPYC).", "BLYP single point with band energies, 3 runs (16 atoms, 24 k-points): from 26 s (bands at 6 k-points) to 32 s (bands at 10 k-points) on 4 vCPUs (Intel Xeon), summing to 86 s.", "Together these used 15 vCPU-minutes."]}}